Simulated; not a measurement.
{"formula": "SrAu4Sn", "space_group": "C2/m", "property": "optical response and colour of a metal", "method": {"name": "r²SCAN", "program": "dft", "known_error": "In our tests on 21 metals, its reflectance near 633 nm missed the measured one by 4 percentage points in the median, but by 19 to 28 in copper, TiN and AuAl₂, and in an earlier test by 38 in VN."}, "notes": ["The spectrum is that of independent particles, without local fields or spin–orbit coupling. The free electrons' damping isn't calculated, but taken as 0.1 eV. The transitions between bands are smeared by 0.1 eV, and their lifetimes, which would smooth peaks and dips, are left out.", "A reflectance is a flat surface's at normal incidence, and the colour is that of its mirror reflection in daylight. They and ε are means over polarisations. The film is free-standing and has that mean ε, and the sunlight is AM1.5G. The sphere is far smaller than the wavelength, and a value for a range is a mean over photon energy.", "r²SCAN puts the filled d bands of Au too high, so any transitions from them begin too low, in a true metal by some tenths of an eV.", "The lowest plasmon is taken as the first energy at which ε₁ rises through zero with an ε₂ under 2, or under 5 if that zero is sharp. The strongest peak of energy loss can lie far higher. Over 8 eV ε₁ often grazes zero, so the plasmon can be many eV wide, and another zero could have counted. Its energy hasn't been tested against measurement."], "structure": {"cell": {"a": 10.696, "b": 7.837, "c": 6.885, "beta": 106.78}, "sites": [["Sr", "4i", 0.1619, 0, 0.7641], ["Au", "4g", 0, 0.25, 0], ["Au", "4i", 0.1519, 0, 0.2552], ["Au", "8j", 0.1212, 0.3093, 0.4269], ["Sn", "4i", 0.4023, 0, 0.2214]], "relaxed_in": "r²SCAN", "starting_structure": "a calculated one from the Alexandria database"}, "values": {"unscreened_plasma_energy_of_free_electrons_eV": 3.79, "least_unscreened_plasma_energy_over_polarisations_eV": 3.71, "polarisation_of_plasmon_and_onset": "none, as they are those of the mean ε", "lowest_plasmon_eV": 10.03, "interband_onset_eV": null, "reflectance_percent": {"450 nm": 53, "550 nm": 66, "633 nm": 67, "650 nm": 67}, "permittivity_at_633_nm": {"ε1": -12, "ε2": 17}, "interband_ε2": {"0.5 eV": 87, "0.75 eV": 64, "1 eV": 45, "1.25 eV": 33, "1.5 eV": 24, "2 eV": 16, "3 eV": 7.8, "5 eV": 4.9}, "plasmonic_quality_−ε1/ε2_at_633_nm": 0.68, "colour_CIELAB": {"L*": 85, "a*": -2, "b*": 11, "C*": 11}, "sunlight_absorbed_by_an_opaque_piece_percent": 33, "daylight_through_a_10_nm_film_percent": 31, "width_of_hyperbolic_range_eV": 0.0, "absorption_of_a_small_sphere_in_water_um2_per_um3": {"400 to 700 nm": 25, "700 to 1350 nm": 4.3}, "mean_interband_ε2_from_800_to_2500_nm": 48}, "ground_state": {"method": "r²SCAN", "program": "dft", "energy_above_hull_meV_per_atom": 60, "magnetic_order": "none"}, "notes_on_the_results": {"notes": ["The free electrons' plasma energy is 3.79 eV (3.9 along b, 3.8 nearly perpendicular to the bc plane and 3.7 at 4° from c). With the transitions between bands, the lowest plasmon lies at 10.03 eV, where the mean ε₁ rises through zero and ε₂, with the free electrons' part, is 1.9.", "The mean ε₂ of the transitions between bands is already over 1 at 0.3 eV, the lowest energy that is looked at, so no onset is given. A clear window, in which it stays under 1 just above the plasmon, is looked for only where the plasmon lies under 5 eV.", "At 633 nm, depending on the polarisation, the reflectance runs from 65 to 69%, a contrast of 4 points.", "The absorption of a small sphere of it in water has no strong, clear peak between 0.5 and 5 eV, but rises to 85 μm² per μm³ by 5 eV. The sphere's plasmon needs ε₁ near −3.5 and a small ε₂.", "From 7.20 eV to 7.66 eV, ε₁ is negative for one polarisation and positive for another, and that is the widest of several such stretches. But to count as hyperbolic it has to be larger in size than ε₂ in both, and no such range is 0.05 eV wide. Within that stretch it comes nearest at 7.40 eV, where ε is −0.39 + 2.8i at 28° from a and 0.21 + 3.3i at 11° from c."]}, "run_times": {"this_property": ["r²SCAN single point with independent-particle optics (12 atoms, 245 k-points, 190 bands, k·p interpolation between the k-points): 91 s on 16 vCPUs (Intel Xeon)."]}}